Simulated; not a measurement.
{"formula": "V12Al3As", "space_group": "Pmmm", "property": "altermagnetism and spin splitting", "method": {"name": "r²SCAN", "program": "dft", "known_error": "Its classing of a given order agreed with a second analysis for all 137 antiferromagnets in our tests, so it is as sure as the calculated order and structure."}, "notes": ["In the calculated order, spins are opposed in all of the V2–V2 pairs at 2.35 Å and in all of the V1–V1 pairs at 2.36 Å. An element's sites are numbered as they come in the structure. The real crystal's pattern can be another.", "The remaining notes are on the crystal's structure and ground state.", "r²SCAN can give a metal moments that are too large, or that the real one lacks, and can choose the wrong order."], "caution": "The crystal's structure or ground state is in some doubt; see the notes after the results.", "values": {"is_altermagnet": false, "largest_spin_moment_within_a_sphere_μB": 0.94}, "structure": {"cell": {"a": 4.793, "b": 4.772, "c": 9.563}, "sites": [["V", "2m", 0, 0.2522, 0], ["V", "2n", 0, 0.2534, 0.5], ["V", "2s", 0.5, 0, 0.1265], ["V", "2s", 0.5, 0, 0.3748], ["V", "4x", 0.2514, 0.5, 0.2542], ["Al", "1f", 0.5, 0.5, 0], ["Al", "2q", 0, 0, 0.252], ["As", "1h", 0.5, 0.5, 0.5]], "relaxed_in": "r²SCAN", "starting_structure": "a calculated one from the Alexandria database"}, "ground_state": {"method": "r²SCAN", "program": "dft", "energy_above_hull_meV_per_atom": 80, "magnetic_order": "antiferromagnetic", "kind_of_order_is_decided_in_this_method": false}, "notes_on_the_results": {"notes": ["It isn't an altermagnet, since a translation takes one spin's atoms to the other's, which makes the two spins' bands the same at every k-point. None of the orders that were searched is one.", "The remaining notes are on the crystal's structure and ground state.", "The magnetic order is undecided, since the lowest states are too close to rank with confidence.", "In its magnetic order, a distortion shifts atoms by up to 0.02 Å, which is averaged out in the structure that is given."]}}